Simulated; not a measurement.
{"formula": "HfZr4O", "space_group": "C2/c", "property": "relaxed structure and formation energy", "method": {"name": "r²SCAN", "program": "dft", "known_error": "On alloys and other crystals with few anions or none in our tests, it missed measured formation enthalpies by 0.05 eV per atom and volumes by 1.5% on average. Its competing phases and elements may have used one too. Put on one zero, their energies agreed within 0.13 meV per atom in nine of ten, but about one magnetic run in fifty ended in another state."}, "notes": ["A learned potential took the relaxation's first steps, and DFT finished it. No distortion of lower symmetry was looked for, except any that an order of spins or orbitals brings, so the crystal may be unstable against one.", "The values with spin–orbit coupling rest on a further run, with no atom moved. All the others leave it out.", "The hull is built from a list of measured and predicted phases of these elements, in the same method. Most of those were relaxed by a learned potential and then loosely by DFT, which in a few left the potential's cell as it was.", "In our tests the cohesive energies of 22 transition metals missed by 0.4 eV per atom on average, and a compound carries its elements' errors in proportion.", "The states at the Fermi level are averaged over about 0.1 eV.", "A label such as Zr1 counts that element's sites, in the structure's order.", "The formation energy is relative to hcp Hf, ω-Zr (lower in r²SCAN than its usual form) and O₂ molecules.", "Our list of phases has no other structure of this formula, so none was compared."], "structure": {"cell": {"a": 14.233, "b": 5.654, "c": 6.08, "beta": 104.61}, "sites": [["Hf", "4e", 0, 0.0855, 0.25], ["Zr", "8f", 0.0995, 0.4111, 0.9483], ["Zr", "8f", 0.2021, 0.0786, 0.6532], ["O", "4c", 0.25, 0.25, 0]], "relaxed_in": "r²SCAN", "before_relaxation": {"source": "a calculated one from the Alexandria database", "space_group": "C2/c", "cell": {"a": 14.301, "b": 5.675, "c": 6.097, "beta": 104.94}, "sites": [["Hf", "4e", 0, 0.0859, 0.25], ["Zr", "8f", 0.0988, 0.4104, 0.9479], ["Zr", "8f", 0.2017, 0.0801, 0.6509], ["O", "4c", 0.25, 0.25, 0]]}}, "values": {"formation_energy_eV_per_atom": -0.999, "energy_above_hull_meV_per_atom": 24, "cohesive_energy_eV_per_atom": 6.33, "band_gap_eV": 0.0, "states_at_fermi_level_per_eV_per_atom": 0.49, "unenhanced_sommerfeld_coefficient_mJ_per_K2_per_mol_of_atoms": 1.15, "density_g_per_cm3": 7.85, "volume_Å3_per_atom": 19.73, "magnetic_order": "none", "formation_energy_with_spin_orbit_eV_per_atom": -0.999, "band_gap_with_spin_orbit_eV": 0.0, "states_at_fermi_level_with_spin_orbit_per_eV_per_atom": 0.49, "dimensions_of_bonding": 3, "is_polar": false, "nearest_neighbours_Å": {"Zr–O": 2.26, "Hf–Zr": 3.17}, "neighbours": {"Hf": "10 Zr at 3.17 to 3.28 Å and 2 Hf at 3.19 Å [anticuboctahedron]", "Zr1": "1 O at 2.28 Å, 3 Hf (1 at 3.17, 1 at 3.24 and 1 at 3.27 Å) and 9 Zr at 3.18 to 3.33 Å", "Zr2": "2 O at 2.26 Å (133° apart), 10 Zr at 3.17 to 3.33 Å and 2 Hf at 3.22 and 3.28 Å", "O": "6 Zr (4 at 2.26 and 2 at 2.28 Å) [OZr₆ octahedron]"}, "lowest_mixture_of_other_formulas": [{"formula": "Zr3O", "space_group": "R-3c", "share_of_atoms": 0.622, "formation_energy_eV_per_atom": -1.52, "structure_is_from": "the Materials Project"}, {"formula": "HfZr2", "space_group": "P6/mmm", "share_of_atoms": 0.3, "formation_energy_eV_per_atom": -0.03, "structure_is_from": "OQMD"}, {"formula": "Hf6O", "space_group": "P-31c", "share_of_atoms": 0.078, "formation_energy_eV_per_atom": -0.865, "structure_is_by_analogy": true}], "energy_above_that_mixture_meV_per_atom": 24}, "notes_on_the_results": {"notes": ["The relaxed crystal is itself among the listed phases, one from Alexandria.", "No lower state came from starting with parallel or opposed spins."]}, "run_times": {"relaxation_and_ground_state": ["The learned potential PET-MAD, first guess at the structure, which DFT may not use (12 atoms): 17 s on 4 vCPUs (AMD EPYC).", "r²SCAN single point, 3 runs (12 atoms): from 18 s (162 k-points, light settings) to 24 s (48 k-points, spin-polarised) on 4 vCPUs (AMD EPYC), summing to 63 s.", "r²SCAN single point, 9 runs: from 12 s (12 atoms, 162 k-points, spin-polarised, light settings) to 34 s (24 atoms, 96 k-points, spin-polarised, light settings) on 16 vCPUs (AMD EPYC), summing to 3.1 min.", "r²SCAN relaxation (12 atoms, 200 k-points, 5 steps): 18 s on 16 vCPUs (AMD EPYC).", "r²SCAN single point with band energies (12 atoms, 243 k-points, bands at 258 k-points): 21 s on 16 vCPUs (AMD EPYC).", "r²SCAN single point with density of states (12 atoms, 75 k-points, 600-point k-mesh for the density of states): 11 s on 16 vCPUs (AMD EPYC).", "r²SCAN+SOC single point with density of states (12 atoms, 75 k-points, 600-point k-mesh for the density of states): 59 s on 16 vCPUs (AMD EPYC).", "Together these used 84 vCPU-minutes."]}}